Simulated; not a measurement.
{"formula": "Rb2PaCl6", "space_group": "P-3m1", "property": "orbital make-up of the electronic states", "method": {"name": "r²SCAN+rVV10, with Löwdin's projections of the states", "program": "our DFT code", "known_error": "In our tests on 61 crystals, our DFT code and VASP agreed within 0.05 eV on a centre and 1 point on a share nine times in ten, but another choice of orbitals often changes a share by 10 to 60% of itself, and typically moves a centre by 0.1 eV, or by 0.3 for an early metal's d and 0.7 for a metal's p."}, "notes": ["Our DFT code projects the states on free atoms' orbitals, made orthogonal by Löwdin's method, and our own script averages over energy, so counts and shares are approximate.", "A shell's centre is the mean energy of the middle 80% of its filled states, over all its element's atoms, and its marks are the means around their 10% and 90% points. Its count includes its share of the bonds, so a formally empty shell has one too.", "Energies are from the valence-band top, and states are counted down to −12 eV, or −17 for Rb 4p, Pa 6d and Cl 3p. A shell may have gaps between its marks, so its centre is a mean and needn't be a level. Weight in a distant band can pull a mark far out, and the centre too.", "In reality the 5f states of Pa are much changed by spin–orbit coupling and by correlation, which are left out, so their figures are only a rough guide.", "The shares of the highest filled and the lowest empty state are means over any states that are degenerate with them. Those within 0.3 eV can differ, since a flatter band nearby can outweigh that state.", "The rest of the states lies in shells that aren't named, such as most elements' outer s, or in no orbital, as between the atoms. Most metals' empty p shells aren't projected on, so their neighbours' counts and shares take in part of that weight.", "The d shell of Pa is wide enough to take in part of the neighbours' states, so its weight in the filled states can be too high.", "These states are calculated without spin–orbit coupling, which would split Rb 4p.", "The remaining notes are on the crystal's structure and ground state.", "Few compounds of Pa have been made, so a missing competing phase is likelier than usual.", "A partly filled 5f shell has several states in r²SCAN, and a calculation can end in one that is up to 0.1 eV per atom above the lowest, with another gap and another ranking of the magnetic orders.", "r²SCAN puts the filled 5f levels of protactinium too high and the empty ones too low, so the real gap may be much wider than r²SCAN's, as it was by 1.5 to 2 eV in our tests of three dioxides.", "With spin–orbit coupling a gap in r²SCAN+rVV10 is usually too narrow, so it needn't be nearer the real one than the gap without.", "r²SCAN+rVV10 can choose the wrong magnetic order, or give one to a crystal that really has none."], "caution": "The crystal's structure or ground state is in some doubt; see the notes after the results.", "values": {"filled_shells": {"Rb 4p": {"electrons_per_atom": 6.0, "centre_eV": -11.59, "lower_mark_eV": -11.6, "upper_mark_eV": -11.5}, "Pa 6d": {"electrons_per_atom": 2.2, "centre_eV": null, "lower_mark_eV": null, "upper_mark_eV": -4.2}, "Pa 5f": {"electrons_per_atom": 1.8, "centre_eV": -1.67, "lower_mark_eV": -4.2, "upper_mark_eV": 0.0}, "Cl 3p": {"electrons_per_atom": 5.4, "centre_eV": -4.16, "lower_mark_eV": -5.3, "upper_mark_eV": -3.3}}, "shares_within_0.3_eV_of_the_valence_band_top_percent": {"Pa 5f": 100}, "shares_within_0.3_eV_of_the_conduction_band_bottom_percent": {"Pa 5f": 86, "Cl 3p": 10, "the rest": 4}, "shares_of_the_highest_filled_state_percent": {"Pa 5f": 99}, "shares_of_the_lowest_empty_state_percent": {"Pa 5f": 89, "Cl 3p": 8, "the rest": 4}, "other_spins_edge_below_the_valence_band_top_eV": 3.05, "other_spins_edge_above_the_conduction_band_bottom_eV": 0.4, "top_and_bottom_have_opposite_spins": false}, "structure": {"cell": {"a": 7.344, "c": 5.799}, "sites": [["Rb", "2d", "1/3", "2/3", 0.2591], ["Pa", "1a", 0, 0, 0], ["Cl", "6i", 0.1737, 0.8263, 0.7512]], "relaxed_in": "r²SCAN+rVV10", "starting_structure": "a calculated one, made by putting other elements into a structure from the Materials Project or the Crystallography Open Database and relaxing it with the learned potential PET-OMat"}, "ground_state": {"method": "r²SCAN+rVV10", "program": "our DFT code", "energy_above_hull_meV_per_atom": 0, "magnetic_order": "ferromagnetic", "kind_of_order_is_decided_in_this_method": false}, "notes_on_the_results": {"notes": ["Part of Pa 6d lies far down, among the s bands, which pull its lower mark down to −16.5 eV, and can pull its centre too, which comes out at −7.15 eV, so neither is given as a value.", "The highest energy at which Rb 4p holds most of the states is −11.54 eV, and the next band begins 5.85 eV above that.", "The remaining notes are on the crystal's structure and ground state.", "The ground state's moments on protactinium are the spins alone, without the orbital moments that spin–orbit coupling brings. The real moments on protactinium, and their order, may be quite different, or they may vanish.", "The magnetic order is undecided, since the lowest states are too close to rank with confidence.", "The gap depends on the order: in r²SCAN+rVV10 and on the same k-points, another state, with opposed spins and no net moment, has a gap that is 0.05 eV wider."]}, "run_times": {"this_property": ["Our DFT code, r²SCAN+rVV10 single point with density of states (9 atoms, 80 k-points, 810-point k-mesh for the density of states, spin-polarised): 35 s on 16 vCPUs (Intel Xeon)."]}}